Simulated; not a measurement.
{"formula": "AgInO2", "space_group": "R-3m", "property": "an insulator's quasiparticle gap, as photoemission measures it", "method": {"name": "G₀W₀, starting from the crystal as relaxed in r²SCAN", "program": "dft", "settings": {"start": "PBE"}, "as_run": ["G₀W₀ from PBE, by the DFT code, on the structure that r²SCAN relaxed in the DFT code, with the screening's full dependence on frequency and without spin–orbit coupling or phonons."], "by_quantity": ["band gap, least direct gap: G₀W₀ from PBE"], "in_general": "One step of many-body perturbation theory corrects a starting functional's band edges for screened exchange and correlation. Excitons, phonons and spin–orbit coupling, which usually lower absorption edges, are left out. Started from r²SCAN it averaged 0.1 eV above 24 simple solids' measured gaps, and started from HSE06 0.3, scattering by 0.2. Those tests extrapolated the basis, where this calculation takes the DFT code's correction for it, and their errors needn't hold where compact d or f levels form a band edge. The DFT code calculates the quasiparticle levels. Our own scripts extrapolate them in k-points, apply the DFT code's correction for the incomplete basis, interpolate the corrections onto the crystal's denser bands, and for heavy atoms may estimate spin–orbit coupling from its effect in r²SCAN.", "caveats": ["One step of GW depends on its start. From PBE it usually leaves gaps too narrow, most with shallow filled d levels, or where it more than doubles PBE's gap."]}, "notes": ["G₀W₀ from PBE, by the DFT code, on the structure that r²SCAN relaxed in the DFT code, with the screening's full dependence on frequency and without spin–orbit coupling or phonons."], "caution": "Some of these results are doubtful; see the notes after them.", "structure": {"cell": {"a": 3.284, "c": 18.951}, "sites": [["Ag", "3a", 0, 0, 0], ["In", "3b", 0, 0, 0.5], ["O", "6c", 0, 0, 0.11]], "relaxed_in": "r²SCAN", "starting_structure": "a measured one from the Crystallography Open Database"}, "values": {"band_gap_by_G₀W₀_from_PBE_in_eV": 1.7, "least_direct_gap_by_G₀W₀_from_PBE_in_eV": 2.44, "excess_of_the_least_direct_gap_over_the_band_gap_by_G₀W₀_from_PBE_in_eV": 0.73}, "notes_on_the_results": {"notes": ["Band gap by G₀W₀: 1.70 eV, indirect, from a point near k = (0.21, 0.4, 1) to Γ. The least direct gap is 2.44 eV, at Γ. Here k is in the reciprocal axes of the conventional cell.", "In PBE, G₀W₀'s two edge states lie 0.34 eV apart. With bare exact exchange in place of PBE's exchange and correlation they would lie 8.0 eV apart, so screening takes back 6.3 eV. The quasiparticles' weights Z are 0.74 at the top and 0.79 at the bottom.", "Convergence: 400 k-points, with the screening and the empty bands cut off at 100 eV, give an unconverged 1.35 eV between the final edge states. Extrapolating the mesh, from 196 and 400 points, changes that by −0.01 eV. The DFT code's own correction for the incomplete basis, taken from two further runs on that finer mesh, one without it and one with it and with the program's own choice of bands and screening cutoff, changes those states' separation by +0.36 eV. An edge lies between the mesh's points, where the correction is interpolated. The numerical error is about ±0.25 eV, mostly from the basis. That error's share from the basis isn't measured for this crystal, but is taken as 40% of the correction, and at least 0.25 eV.", "The compact d levels of Ag converge very slowly with the basis in GW, so where they form a band edge, the gap rests on the DFT code's correction for that basis, and may be off by a few tenths of an eV. Spin–orbit coupling changes r²SCAN's gap by under 0.02 eV."], "on_the_method": {"caveats": ["The compact d levels of Ag converge very slowly with the basis in GW, so where they form a band edge, the gap rests on the DFT code's correction for that basis, and may be off by a few tenths of an eV.", "An edge lies between the mesh's points, where the correction is interpolated. The numerical error is about ±0.25 eV, mostly from the basis. That error's share from the basis isn't measured for this crystal, but is taken as 40% of the correction, and at least 0.25 eV."], "uncertainty_of_the_calculation": {"band gap": "0.25 eV"}}}, "run_times": {"this_calculation": ["G₀W₀@PBE quasiparticle energies with their ground state (4 atoms, 196 k-points, 156 bands, 100 eV screening cutoff): 1.8 min on 4 vCPUs (AMD EPYC).", "G₀W₀@PBE quasiparticle energies with their ground state (4 atoms, 400 k-points, 156 bands, 100 eV screening cutoff): 4.1 min on 16 vCPUs (AMD EPYC).", "G₀W₀@PBE quasiparticle energies without the basis correction, with their ground state (4 atoms, 400 k-points, 156 bands, 100 eV screening cutoff): 3.2 min on 4 vCPUs (Intel Xeon).", "G₀W₀@PBE quasiparticle energies with the basis correction, with their ground state (4 atoms, 400 k-points, 113 bands, 100 eV screening cutoff): 3.7 min on 4 vCPUs (Intel Xeon).", "r²SCAN single point with band energies, 2 runs (4 atoms, 400 k-points): 4 s (bands at 69 k-points) and 4 s (bands at 2 k-points) on 4 vCPUs (AMD EPYC).", "r²SCAN+SOC single point with band energies (4 atoms, 256 k-points, with a search for the band edges over many further k-points): 6 s on 4 vCPUs (AMD EPYC).", "Together these used 1.7 vCPU-hours."]}}